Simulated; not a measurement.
{"formula": "Tl6O2Se", "space_group": "P31m", "property": "Bader charges", "method": {"name": "r²SCAN+rVV10, with Bader's analysis of the density", "program": "our DFT code", "known_error": "In our tests on over 100 crystals, our DFT code's and VASP's mean charges of an element differed by 0.01 e in the median, and by about 0.3 e at most, in perchlorates, where our DFT code's match a calculation with all the electrons."}, "notes": ["A Bader charge is not an oxidation state: in a salt it's usually smaller, and in an alloy it also counts how the atoms share the space.", "Our own script averages the atoms' charges, and gives any maximum of the density on a bond between two like atoms of a non-metal or metalloid to those atoms.", "The values leave out spin–orbit coupling.", "The remaining notes are on the crystal's structure and ground state.", "Without spin–orbit coupling, a narrow gap in r²SCAN+rVV10 of a compound of Sb, Te, Hg or Tl can be too wide as well as too narrow.", "With spin–orbit coupling a gap in r²SCAN+rVV10 is usually too narrow, so it needn't be nearer the real one than the gap without."], "caution": "The crystal's structure or ground state is in some doubt; see the notes after the results.", "values": {"mean_charges_e": {"Tl": 0.53, "O": -1.17, "Se": -0.86}, "mean_basin_volumes_Å3": {"Tl": 28.9, "O": 13.6, "Se": 30.0}}, "structure": {"cell": {"a": 6.461, "c": 6.373}, "sites": [["Tl", "3c", 0.3371, 0, 0], ["Tl", "3c", 0.5732, 0, 0.4843], ["O", "2b", "1/3", "2/3", 0.209], ["Se", "1a", 0, 0, 0.3442]], "relaxed_in": "r²SCAN+rVV10", "starting_structure": "a calculated one, made by putting other elements into a structure from the Materials Project or the Crystallography Open Database and relaxing it with the learned potential PET-OMat"}, "ground_state": {"method": "r²SCAN+rVV10", "program": "our DFT code", "energy_above_hull_meV_per_atom": 38, "magnetic_order": "none"}, "notes_on_the_results": {"notes": ["The remaining notes are on the crystal's structure and ground state.", "The crystal's relaxation moved far from the starting structure."]}, "run_times": {"this_property": ["Our DFT code, r²SCAN+rVV10 single point with Bader charges (9 atoms, 192 k-points): 37 s on 4 vCPUs (Intel Xeon)."]}}